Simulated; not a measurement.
{"formula": "C5H9NOS", "space_group": "P2_1/c", "property": "effective masses", "method": {"name": "r²SCAN+rVV10 without spin–orbit coupling or phonons, as the bare bands' conductivity masses, averaged over each edge's carriers at 300 K", "program": "The DFT code and BoltzTraP2 26.3.1"}, "notes": ["A carrier's mass is the harmonic mean over directions.", "The distance to the next band is the least at one k-point, among the states within 0.1 eV of the edge.", "Coordinates of k are in the reciprocal axes of the conventional cell.", "The remaining notes are on the crystal's structure and ground state.", "In a crystal of molecules, the gap in r²SCAN+rVV10 was typically 35 to 45% narrower than by G₀W₀ in our tests."], "caution": "Some of these results are doubtful; see the notes after them.", "values": {"electron_mass_mₑ": 3.3, "electron_masses_by_direction_mₑ": {"at 6° from c": 1.6, "at 6° from the normal to the bc plane": 4.7, "along b": 16}, "electron_density_of_states_mass_mₑ": 3.4, "effective_density_of_conduction_states_at_300_K_per_cm3": 1.6e+20, "conduction_bottom_at": "zone-boundary point k = (0.5, 0, 0)", "distance_to_the_next_conduction_band_eV": 0.0, "hole_mass_mₑ": 6.2, "hole_masses_by_direction_mₑ": {"at 2° from c": 2.8, "along b": 15, "at 2° from the normal to the bc plane": 16}, "hole_density_of_states_mass_mₑ": 8.9, "effective_density_of_valence_states_at_300_K_per_cm3": 6.7e+20, "valence_top_at": "near k = (0.09, 0, −0.06)", "distance_to_the_next_valence_band_eV": 0.0}, "structure": {"cell": {"a": 5.553, "b": 16.665, "c": 8.429, "beta": 122.18}, "sites": [["C", "4e", 0.0625, 0.1577, 0.3729], ["C", "4e", 0.2206, 0.6259, 0.2887], ["C", "4e", 0.221, 0.6222, 0.5649], ["C", "4e", 0.3756, 0.576, 0.2199], ["C", "4e", 0.4075, 0.6926, 0.424], ["H", "4e", 0.0271, 0.1935, 0.4672], ["H", "4e", 0.0653, 0.5259, 0.3812], ["H", "4e", 0.207, 0.1086, 0.453], ["H", "4e", 0.1648, 0.1956, 0.3196], ["H", "4e", 0.2462, 0.5248, 0.1378], ["H", "4e", 0.3589, 0.7522, 0.3615], ["H", "4e", 0.3662, 0.1788, 0.0078], ["H", "4e", 0.4182, 0.6121, 0.1295], ["H", "4e", 0.4237, 0.0535, 0.1625], ["O", "4e", 0.3421, 0.6926, 0.5707], ["N", "4e", 0.1727, 0.5795, 0.4181], ["S", "4e", 0.1479, 0.5979, 0.7273]], "relaxed_in": "r²SCAN+rVV10", "starting_structure": "a measured one from the Crystallography Open Database"}, "ground_state": {"method": "r²SCAN+rVV10", "program": "dft", "energy_above_hull_meV_per_atom": 137, "magnetic_order": "none"}, "notes_on_the_results": {"notes": ["The valence band comes within 0.02 eV of its top at the zone-boundary point k = (0, 0.5, 0) too.", "HSE06 puts the valence top at Γ, so the holes' masses may differ from these.", "The remaining notes are on the crystal's structure and ground state.", "Its volume ends 6% smaller than in the measured structure from which it began. The calculation leaves out thermal and zero-point expansion."], "on_the_method": {"known_error": "We have no test on crystals of molecules or on bands as narrow as its electrons' and holes', whose masses depend strongly on the functional, and whose real carriers often hop as small polarons."}}, "run_times": {"this_property": ["r²SCAN+rVV10 single point with band energies, 6 runs (68 atoms, 16 k-points): from 10 s (bands at 32 k-points) to 2.4 min (bands at 320 k-points) on 16 vCPUs, summing to 5.7 min.", "BoltzTraP2, band interpolation and Boltzmann transport (68 atoms, 12 bands, 304 irreducible k-points): 5 s on 4 vCPUs (AMD EPYC).", "Together these used 92 vCPU-minutes."]}}